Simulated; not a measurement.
{"formula": "NiGe3P4", "space_group": "I-42m", "property": "lattice thermal conductivity", "of": {"temperature_K": 600}, "method": {"name": "the phonons' Boltzmann equation with three-phonon, four-phonon and isotope scattering but none by electrons, and wave-like tunnelling between branches, on forces from r²SCAN", "program": "The DFT code, phono3py 4.13 and FourPhonon 1.3, with our own scripts for the force constants", "known_error": "In our test of r²SCAN near 300 K on 44 crystals that are bonded in three dimensions, it lay typically 13% above single crystals' measured values and 50% above polycrystals', and one in ten was off by a factor of 2. None of those was a metal or a magnet, or held hydrogen."}, "notes": ["The conductivity is a mean over directions, for the perfect lattice as it is at 0 K, whether or not that survives to this temperature.", "The force constants were fitted to the forces in 140 randomly displaced supercells, without the long-range forces of Born charges, which need a gap.", "In r²SCAN the crystal has no gap, or one of under 0.1 eV. Heat that electrons carry, which is most of a good metal's, is left out, and so is their scattering of phonons. In our test, InAs, InSb and black phosphorus, whose calculated gaps are under 0.1 eV, came within 13% of their measured conductivities. Cu, TiC and θ-TaN came within 15% of the lattice's part in published calculations that have that scattering, but W was 4 times as high. Al was about 2 to 3.5 times as high as published even without it. TiN, HfN, TaC and NbC, which were checked for their high values, were 4 to 9 times as high as published lattice parts.", "The strongest bonds set the cubic forces' share, which says little of a loosely held atom.", "The carriers' medians are weighted by the heat that each mode carries, and that of the free path needn't be the product of the other two. These medians follow whichever modes still carry the heat, so more scattering can raise them.", "Branches are counted from the lowest at each wavevector.", "The phonons' mesh has 1,210 wavevectors, and a listed mode's share of the heat is that of all its equivalent wavevectors together. The modes nearest Γ also stand for the longer waves that the mesh misses, so their shares, and those of the lowest frequencies, depend on the mesh. The four-phonon rates are sampled at random, so the lifetime and share of a mode that is scattered mostly that way can be far off.", "Tunnelling between branches is in the conductivity, and is left out of the shares of the heat and of the medians.", "The grains' walls are taken to scatter every phonon. The values by axis within one grain include tunnelling.", "The crystal is taken as perfectly ordered, and any mixing of its elements on one kind of site, as in a solid solution, would usually lower the conductivity, and greatly if their masses differ widely.", "An element's sites are numbered in the order in which the structure lists them.", "The heat capacity and the diffusivity too are the vibrations' alone.", "The supercells' electrons are smeared by 0.2 eV, which weakens any anomaly that comes from the Fermi surface.", "Wavevectors q are in the reciprocal axes of the conventional cell."], "caution": "The crystal's structure or ground state is in some doubt; see the notes after the results.", "structure": {"cell": {"a": 5.316, "c": 10.658}, "sites": [["Ni", "2a", 0, 0, 0], ["Ge", "2b", 0, 0, 0.5], ["Ge", "4d", 0, 0.5, 0.25], ["P", "8i", 0.2336, 0.2336, 0.1154]], "relaxed_in": "r²SCAN", "starting_structure": "a calculated one from the Alexandria database"}, "values": {"conductivity_W_per_m_K": 23, "conductivity_by_axis_W_per_m_K": {"a": 24, "b": 24, "c": 21}, "isotopically_pure_conductivity_W_per_m_K": 24, "conductivity_in_100_nm_grains_W_per_m_K": 11, "conductivity_by_axis_within_one_100_nm_grain_W_per_m_K": {"a": 11, "b": 11, "c": 9.4}, "frequency_below_which_heat_is_carried_in_100_nm_grains_cm-1": {"50%": 91, "90%": 151}, "percent_of_heat_by_the_lowest_three_branches_in_100_nm_grains": 67, "lattice_thermal_diffusivity_mm2_per_s": 11, "isochoric_heat_capacity_MJ_per_m3_K": 2.12, "heat_carriers": {"median_free_path_nm": 120, "median_speed_km_per_s": 3.3, "median_lifetime_ps": 35, "percent_of_heat_capacity_that_carries_half_the_heat": 1.3}, "frequency_below_which_heat_is_carried_cm-1": {"50%": 73, "90%": 128}, "percent_of_heat_by_frequency_cm-1": {"0 to 40": 20, "40 to 60": 15, "60 to 80": 24, "80 to 100": 19, "100 to 120": 10, "120 to 140": 6, "140 to 160": 3, "over 160": 4}, "percent_of_heat_by_branch": {"1": 30, "2": 23, "3": 30, "4": 2, "5": 3, "6": 3, "7 to 24": 9}, "modes_that_carry_the_most_heat": [{"branch": 3, "at": "q = (1/11, 0, 0)", "equivalent_wavevectors": 4, "frequency_cm-1": 33, "speed_km_per_s": 5.8, "lifetime_ps": 240, "percent_of_heat": 5.7}, {"branch": 1, "at": "q = (1/11, 0, 1/5)", "equivalent_wavevectors": 8, "frequency_cm-1": 24, "speed_km_per_s": 2.9, "lifetime_ps": 330, "percent_of_heat": 3.6}, {"branch": 3, "at": "q = (0, 0, 1/5)", "equivalent_wavevectors": 2, "frequency_cm-1": 36, "speed_km_per_s": 5.7, "lifetime_ps": 220, "percent_of_heat": 2.8}, {"branch": 3, "at": "q = (1/11, 0, 1/5)", "equivalent_wavevectors": 8, "frequency_cm-1": 52, "speed_km_per_s": 6.0, "lifetime_ps": 55, "percent_of_heat": 2.6}, {"branch": 3, "at": "q = (2/11, 1/11, 1/5)", "equivalent_wavevectors": 16, "frequency_cm-1": 88, "speed_km_per_s": 6.0, "lifetime_ps": 30, "percent_of_heat": 2.0}, {"branch": 3, "at": "q = (1/11, 1/11, 1/5)", "equivalent_wavevectors": 8, "frequency_cm-1": 66, "speed_km_per_s": 6.3, "lifetime_ps": 41, "percent_of_heat": 1.9}, {"branch": 1, "at": "q = (1/11, 1/11, 0)", "equivalent_wavevectors": 4, "frequency_cm-1": 25, "speed_km_per_s": 3.0, "lifetime_ps": 320, "percent_of_heat": 1.7}, {"branch": 3, "at": "q = (2/11, 1/11, 0)", "equivalent_wavevectors": 8, "frequency_cm-1": 77, "speed_km_per_s": 5.6, "lifetime_ps": 55, "percent_of_heat": 1.7}], "heat_capacity_weighted_anharmonic_linewidth_percent_of_frequency": 1.2, "cubic_forces_at_classical_thermal_displacements_percent_of_harmonic": 22, "four_phonon_percent_of_heat_carrying_phonons_scattering": 15, "tunnelling_percent_of_conductivity": 1}, "ground_state": {"method": "r²SCAN", "program": "dft", "energy_above_hull_meV_per_atom": 7, "magnetic_order": "none"}, "notes_on_the_results": {"notes": ["The conductivity would be 19% higher without four-phonon scattering, and 1% lower in the relaxation-time approximation.", "Our own correction for the longest sound waves, which phono3py's mesh samples poorly, gives 10% of the conductivity.", "By the fitted force constants, the lowest optical mode at Γ is 117 cm⁻¹, moving the atoms mostly perpendicular to c, with 61% of its kinetic energy on Ge (39% on Ge2 and 22% on Ge1), 25% on P and 14% on Ni; and the lowest mode of the waves that double the cell, at q = (1/2, 1/2, 0), is 85 cm⁻¹, moving the atoms mostly perpendicular to c, with 74% of its kinetic energy on Ge (74% on Ge2) and 26% on P. A mode can be low because its atoms are heavy, so these shares needn't show which atom is held most loosely.", "A separate calculation of its harmonic spectrum, by frozen waves, found no imaginary mode at its own wavevectors.", "The remaining notes are on the crystal's structure and ground state.", "The ground state's bands, in r²SCAN, touch or overlap only slightly, and that functional can close a real gap."]}, "run_times": {"this_property": ["Drawing of randomly displaced supercells: 1 s on 4 vCPUs (AMD EPYC).", "r²SCAN single point, 144 runs: from 9 s (24 atoms, 32 k-points) to 39 s (40 atoms, 72 k-points) on 16 vCPUs (AMD EPYC), summing to 39 min.", "phono3py and FourPhonon, phonon Boltzmann transport with three-phonon scattering and randomly sampled four-phonon processes, after a fit of force constants to given forces (8 atoms, 1,210 three-phonon q-points): 3.1 min on 16 vCPUs (AMD EPYC).", "Together these used 11 vCPU-hours."]}}